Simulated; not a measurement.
{"formula": "Ga8SbAs7", "space_group": "F-43m", "property": "band gap's change with temperature", "method": {"name": "the non-adiabatic theory of Allen, Heine and Cardona, with r²SCAN's electrons and harmonic phonons from displaced atoms in a supercell, and a learned potential's thermal expansion", "program": "VASP 6.6.1, with our DFT code for the Born charges, the electronic permittivity and the expansion's effect on the gap; UPET 0.3.1 for the learned potentials; phonopy 4.13.0 to test the phonons; and our own scripts for the force constants, the longest polar waves, Fröhlich's estimate and the expansion", "known_error": "In our tests on tetrahedral group IV, III–V and II–VI semiconductors, 12 slopes near 300 K were typically 12% off measurement, mostly too gentle, and 15 zero-point shifts 40% off (most against the values in Miglio et al., arXiv:2011.12765), mostly too large in size, but other crystals may err far more: in LiH the method missed nearly all of the gap's measured fall from 0 to 300 K."}, "notes": ["Each shift, and each change of the cell, is from the static crystal, whose atoms are at rest. A band edge's shift is positive upward in energy. The edges' wave vectors are the ground state's, and a real or warm crystal may order its valleys otherwise. Excitons, spin–orbit coupling and the phonons' anharmonicity are left out.", "The thermal expansion is by the quasi-harmonic approximation to first order, in the learned potential PET-OMAD, on a structure that the potential relaxed and DFT didn't. Its strains are put on the cell that is given, and DFT gives their effect on the gap.", "Such potentials' expansions are typically 10 to 20% off measurement, and sometimes far more.", "The phonons were calculated in one supercell, of 64 atoms and with one wave vector for its electrons, and interpolated to a mesh of 10×10×10, with a correction for longer polar waves.", "With Sb, spin–orbit coupling can change an edge and its shift.", "Fröhlich's binding, αħω, is what the field of the polar phonons alone would give a carrier at its band edge, and is only for comparison. Its mass is the square of the mean of √m over directions and over the edge's bands, a polar phonon's energy from the edge.", "The gap at 300 K is the ground state's gap without spin–orbit coupling plus the shift, so it has that gap's error.", "The remaining notes are on the crystal's structure and ground state.", "With spin–orbit coupling a gap in r²SCAN is usually too narrow, so it needn't be nearer the real one than the gap without."], "caution": "The crystal's structure or ground state is in some doubt; see the notes after the results.", "values": {"slope_at_300_K_meV_per_K": -0.34, "zero_point_shift_meV": -55, "shift_at_300_K_meV": -124, "change_from_0_to_300_K_meV": -69, "band_gap_at_300_K_in_r²SCAN_eV": 0.42, "by_vibrations_at_a_fixed_lattice": {"slope_at_300_K_meV_per_K": -0.23, "zero_point_shift_meV": -30, "shift_at_300_K_meV": -81}, "by_thermal_expansion": {"slope_at_300_K_meV_per_K": -0.11, "zero_point_shift_meV": -24, "shift_at_300_K_meV": -43}, "valence_edge_at_a_fixed_lattice": {"slope_at_300_K_meV_per_K": 0.15, "zero_point_shift_meV": 20, "shift_at_300_K_meV": 52}, "conduction_edge_at_a_fixed_lattice": {"slope_at_300_K_meV_per_K": -0.08, "zero_point_shift_meV": -11, "shift_at_300_K_meV": -29}, "frohlich_coupling": {"hole": 0.12, "electron": 0.044}, "frohlich_binding_meV": {"hole": 4, "electron": 2}, "frohlich_mass_m_e": {"hole": 0.33, "electron": 0.042}, "mean_electronic_permittivity": 12.4, "mean_static_permittivity": 14.4, "mean_polar_phonon_meV": 34, "mean_phonon_meV": 22, "rms_displacement_along_one_axis_pm": {"Ga": {"0 K": 4.3, "300 K": 9.3}, "As": {"0 K": 4.0, "300 K": 8.5}, "Sb": {"0 K": 3.7, "300 K": 8.8}}, "volume_change_in_a_learned_potential_percent": {"0 K": 0.39, "300 K": 0.68}}, "structure": {"cell": {"a": 11.455}, "sites": [["Ga", "16e", 0.1295, 0.1295, 0.1295], ["Ga", "16e", 0.6247, 0.6247, 0.6247], ["Sb", "4a", 0, 0, 0], ["As", "4b", 0.5, 0.5, 0.5], ["As", "24g", 0.0001, 0.25, 0.25]], "relaxed_in": "r²SCAN", "starting_structure": "an ordered model of a disordered alloy, made by putting other elements into a structure from the Materials Project or the Crystallography Open Database and relaxing it with the learned potential PET-OMat"}, "ground_state": {"method": "r²SCAN", "program": "our DFT code", "energy_above_hull_meV_per_atom": 18, "band_gap_eV": 0.55, "band_gap_with_spin_orbit_eV": 0.41, "magnetic_order": "none"}, "notes_on_the_results": {"notes": ["A second learned potential, PET-MAD, gives its own expansion, likewise of a structure that it relaxed, which moves the gap by −25 meV at 0 K and −48 meV at 300 K, with a slope of −0.133 meV/K.", "Halving that mesh moves the shifts at 0 and 300 K by 5 and 3 meV, and the slope by 0.01 meV/K.", "In VASP's runs for the vibrations, the gap between the wave vectors of the ground state's edges is 0.53 eV before any shift.", "The remaining notes are on the crystal's structure and ground state.", "Without spin–orbit coupling, a narrow gap in r²SCAN of a compound of Sb, Te, Hg or Tl can be too wide as well as too narrow."]}, "run_times": {"this_property": ["Our DFT code, r²SCAN single point, 8 runs (16 atoms, 5×5×5 k-mesh): 13 to 18 s each on 4 vCPUs (AMD EPYC), summing to 2.1 min.", "Our DFT code, r²SCAN DFPT permittivity and Born charges with their ground state (16 atoms, 5×5×5 k-mesh, 5×5×5 k-mesh for the density and further k-points of its own for the field's response): 69 s on 16 vCPUs (AMD EPYC).", "The learned potential PET-OMAD, relaxation, and quasi-harmonic phonons in supercells (16-atom unit cell): 42 s on 4 vCPUs (AMD EPYC).", "Our DFT code, r²SCAN single point with band energies, 7 runs (16 atoms, 4×4×4 k-mesh, bands at 8 k-points): 12 to 15 s each on 4 vCPUs (AMD EPYC), summing to 95 s.", "The learned potential PET-MAD, relaxation, and quasi-harmonic phonons in supercells (16-atom unit cell): 75 s on 4 vCPUs (AMD EPYC)."]}}